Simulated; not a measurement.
{"formula": "CuNiSbS4", "space_group": "Imma", "property": "Bader charges", "method": {"name": "r²SCAN, with Bader's analysis of the density", "program": "our DFT code", "known_error": "In our tests on over 100 crystals, our DFT code's and VASP's mean charges of an element differed by 0.01 e in the median, and by about 0.3 e at most, in perchlorates, where our DFT code's match a calculation with all the electrons."}, "notes": ["A Bader charge is not an oxidation state: in a salt it's usually smaller, and in an alloy it also counts how the atoms share the space.", "Our own script averages the atoms' charges, and gives any maximum of the density on a bond between two like atoms of a non-metal or metalloid to those atoms.", "The values leave out spin–orbit coupling.", "The remaining notes are on the crystal's structure and ground state.", "r²SCAN can choose the wrong magnetic order, or give one to a crystal that really has none."], "caution": "The crystal's structure or ground state is in some doubt; see the notes after the results.", "values": {"mean_charges_e": {"Cu": 0.6, "Ni": 0.86, "Sb": 1.65, "S": -0.78}, "mean_basin_volumes_Å3": {"Cu": 14.1, "Ni": 10.4, "Sb": 15.4, "S": 22.4}}, "structure": {"cell": {"a": 7.115, "b": 7.276, "c": 10.009}, "sites": [["Cu", "4e", 0, 0.25, 0.6464], ["Ni", "4c", 0.25, 0.25, 0.25], ["Sb", "4a", 0, 0, 0], ["S", "8h", 0, 0.0248, 0.2478], ["S", "8i", 0.2456, 0.25, 0.4927]], "relaxed_in": "r²SCAN", "starting_structure": "a calculated one from the Alexandria database"}, "ground_state": {"method": "r²SCAN", "program": "our DFT code", "energy_above_hull_meV_per_atom": 25, "magnetic_order": "antiferromagnetic"}, "notes_on_the_results": {"notes": ["The remaining notes are on the crystal's structure and ground state.", "The ground state's band edges weren't searched for again with spin–orbit coupling, so its gap with that may be too wide.", "Calculated moments can open a gap as narrow as this crystal's in one that is really a metal, as r²SCAN's do in TaSe₂, though a real gap may also be wider."]}, "run_times": {"this_property": ["Our DFT code, r²SCAN single point with Bader charges (28 atoms, 72 k-points, spin-polarised): 52 s on 16 vCPUs (AMD EPYC)."]}}